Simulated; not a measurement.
{"formula": "ZrO2", "space_group": "P2_1/c", "property": "point defect", "of": {"defect": "Er on Zr's site"}, "method": {"name": "DD-RSH-CAM supercell at one k-point, with the atoms relaxed from where r²SCAN left them after a search in PBEsol, and corrected for its size, with r²SCAN's changes of energy in a larger supercell of 144 atoms, with the 4f electrons of Er held in the core, as many as Er³⁺ has", "program": "VASP 6.6.1, with our DFT code for the band gap and the permittivities, and pydefect 0.10.1 for the correction", "known_error": "This sort of defect wasn't checked systematically, but donors' levels deeper than 0.1 eV were 0.4 eV from measured ones on average, and anion vacancies' 0.2 eV; any level at which the 4f shell of Er gains or loses an electron is missing, and so is any charge that needs one; those tests had no larger supercell and no relaxation in the hybrid. This method failed a later check on impurities of many sorts, though it would have passed without the cases in Ge. It missed 6 of 24 measured levels, and we allowed at most a fifth. With each missed one put at a band edge, it was off by 19% of the gap on average, and a guess of mid-gap by 28%. That leaves out 82 more, which it hadn't settled or hadn't been run for. Of the 17 in hosts other than Ge it missed 3, and was off by 14%, against that guess's 25%."}, "notes": ["Charges from +3 to −1 were calculated, in a supercell of 72 atoms whose images lie 9.6 Å apart. There, at one mean-value k-point, away from Γ, VASP relaxed 54 defect structures with PBEsol, and then, with r²SCAN, the best at each charge that the defect held. A relaxation stops, often at its first step in the second functional, once it is predicted to gain under 4 meV more in the first or 8 meV in the second, and that gain is counted. One that runs out of steps may have up to 50 meV left. The size correction (after Kumagai and Oba) uses a static permittivity of 17 to 23 by axis.", "The remaining notes are on the crystal's structure and ground state.", "The gap in r²SCAN is typically 20 to 30% too narrow, by our tests."], "caution": "Some of these results are doubtful; see the notes after them.", "values": {"stable_charges": null, "transition_levels": null}, "structure": {"cell": {"a": 5.154, "b": 5.225, "c": 5.332, "beta": 99.41}, "sites": [["Zr", "4e", 0.2239, 0.0422, 0.2903], ["O", "4e", 0.0503, 0.7427, 0.5222], ["O", "4e", 0.4313, 0.1674, 0.6551]], "relaxed_in": "r²SCAN", "starting_structure": "a measured one from the Crystallography Open Database"}, "ground_state": {"method": "r²SCAN", "program": "our DFT code", "energy_above_hull_meV_per_atom": 0, "magnetic_order": "none"}, "notes_on_the_results": {"notes": ["VASP then relaxed the perfect cell and five of the defect's structures in DD-RSH-CAM, on the same lattice. The perfect cell's atoms moved by up to 0.05 Å, which gained 0.12 eV, and the defect's structures were given the same moves beforehand. The valence-band top is the perfect cell's highest level, moved by r²SCAN's step from its k-point to the true top. The gap of 6.27 eV is DD-RSH-CAM's by our DFT code on r²SCAN's structure, plus the 0.11 eV by which relaxing widened it at the cell's k-point. DD-RSH-CAM's share of exact exchange falls from 100% at short range to 21% at long range, which is the inverse of the crystal's electronic permittivity, and is half way between at 0.3 Å. Where a band edge is made of d levels whose shell isn't full, DD-RSH-CAM's gap can be far too wide: by 1 to 3 eV in the monoxides from MnO to NiO (Liu et al., 2020, J. Phys.: Condens. Matter 32, 015502). In our tests it is 0.7 eV too wide in TiO₂, whose shell is empty, and in LiCoO₂, whose cobalt has no moment, it is 6.5 eV where HSE06 gives 4.2.", "With r²SCAN, VASP also relaxed the states that are stable or nearly so in a larger supercell, of 144 atoms whose images lie 12.5 Å apart, and corrected them likewise. That changed their energies by +0.08 eV at +1, −0.01 eV at 0 and −0.01 eV at −1. DD-RSH-CAM wasn't run in that cell, and its energies at those charges are given the same changes.", "Its levels in DD-RSH-CAM aren't settled, since not every run finished soundly.", "Counting from the valence-band top, the study from r²SCAN's energies, in HSE06's gap of 5.2 eV, has (+1/−1) at 0.78 eV. That puts (+1/−1) 4.42 eV below HSE06's conduction-band bottom. Not all of that study's levels are settled.", "These further numbers aren't settled. By DD-RSH-CAM's own states, at +2, +1 and −1, (+2/+1) lies 1.25 eV above the valence-band top, and (+1/−1) lies 1.58 eV above the valence-band top.", "This defect has settled charges or levels only in r²SCAN, so no other functional confirms them.", "Across a series of dopants on Zr's site in this crystal, r²SCAN, HSE06 and DD-RSH-CAM mostly agree on the trend of the levels that all three give as values. Among 13 dopants, 30 pairs of those levels have the same charges and lie at least 5% of the gap apart in some functional, and all three put 29 of these pairs in the same order. That leaves out any level that one of them doesn't settle, on which they may agree less. On whether a dopant can turn positive, negative, both or neither anywhere in the gap, they agree for 10 of the 10 whose stable charges all three give."]}, "run_times": {"this_property": ["Our DFT code, r²SCAN DFPT permittivity and Born charges with their ground state (12 atoms, 72 k-points, further k-points of its own for the field's response): 9 s on 16 vCPUs (Intel Xeon).", "Our DFT code, RPA@r²SCAN dielectric matrix at one q-point with its ground state (12 atoms, 4 k-points, 1,272 empty bands, 150 eV screening cutoff): 15 s on 16 vCPUs (AMD EPYC).", "Our DFT code, DD-RSH-CAM single point (12 atoms, 40 k-points): 30 s on 16 vCPUs (Intel Xeon).", "Our DFT code, DD-RSH-CAM's screened stand-in single point with band energies (12 atoms, 40 k-points, bands at 5 k-points): 45 s on 16 vCPUs (AMD EPYC).", "Our DFT code, r²SCAN single point (12 atoms, 72 k-points): 8 s on 4 vCPUs (AMD EPYC).", "Our DFT code, HSE06 single point with band energies (12 atoms, 40 k-points, bands at 5 k-points): 29 s on 16 vCPUs (AMD EPYC).", "Our DFT code, r²SCAN single point with band energies (12 atoms, 126 k-points, bands at 4 k-points): 7 s on 4 vCPUs (AMD EPYC).", "Our DFT code, r²SCAN DFPT Γ-point phonons, permittivity and Born charges with their ground state (12 atoms, 72 k-points, further k-points of its own for the field's response): 28 s on 16 vCPUs (Intel Xeon).", "pydefect, finite-size charge corrections, 69 runs: 2 to 3 s each on 4 vCPUs, summing to 2.9 min.", "Its runs, timed or not, include those on the perfect crystal, and the semilocal search for the defect's structures."]}}